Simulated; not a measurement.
{"fragment": "SiH2I", "formula": "SiH2I", "covered_by": "N(CH3)2*, 5 in the cell, or 4.0 a nm²", "face": "tetragonal WSi₂(112)", "about": "Part of a network of reactions for the thermal atomic layer deposition of WSi2 on itself. The slab was cut from the crystal at rev-vdW-DF2's lattice (a = 3.226, c = 7.858 Å), and is 8.4 Å thick, with its lowest 57% of atoms held and Si outermost. In rev-vdW-DF2 it had the lowest surface energy of 19 endings of 9 low-index faces that aren't polar, each in its smallest cell, at chemical potentials midway between those of the film's equilibria with its two neighbouring solids. In rev-vdW-DF2's tests of this slab with Cl, CO and an adatom, a finer k-mesh than the energies' moved an energy of adsorption by up to 0.005 eV (0.3%), a wider cell (where the site was the same) by 0.04 eV (2.4%), and more held layers by 0.09 eV (5.5%), where the percentages are of those energies' mean size. Its outer atoms shift off their symmetric places, in patterns that lie within 0.02 eV a cell of one another. The film is taken to be this form of the crystal, though it may grow in another, or be amorphous.", "method": "Plane-wave PAW DFT in our DFT code. rev-vdW-DF2 made the structures and vibrations, from starts that learned potentials proposed, and r²SCAN+rVV10, optB88-vdW and RPBE are single points on those structures. optB88-vdW is close kin to rev-vdW-DF2, so their agreement shows little. RPBE has no dispersion, so it binds large fragments too weakly, to the slab and to each other. A star marks what is adsorbed. Energies are electronic, with no zero-point energy unless they say so. PET-MAD ran with D3 dispersion. The slab is W24Si60, with its lowest 48 atoms held, in a cell of 1.24 nm² by 25 Å, with a dipole correction. Its k-mesh is 2×2 shifted for structures and 3×3 for energies, which are extrapolated from a Gaussian smearing of 0.2 eV. Each energy had a search for lower electronic states. rev-vdW-DF2's also tested for a magnet, and the other methods have spin only where it found one. In a bond or a structure the slab's atoms are marked (s) and the layer's (l), and z is from the slab's highest atom under the layer alone. Atoms count as bonded within 1.22 times the sum of their covalent radii plus 0.1 Å, and hollows of different stacking aren't told apart. Wavenumbers are with the slab held still, so by the reduced mass the stretch of a bond to one of its atoms is too low, by up to about half where that atom is much the lighter. The layer is held still too, so the stretch of a heavy atom's bond to one of its light atoms can be several times too low. The layer's copies are spectators, and whatever the equation names is added to them. Every structure has that same count, which stay whole on the slab but are arranged anew, and its energy is taken against the layer alone, as its own search arranged it, which needn't be the lowest way. What is added can squeeze the spectators into the rest of a small cell, which can cost more than on a wide face at this coverage. Only a metal atom that is added, bare or in a complex, may bond to spectators, and not if one of its ligands is their like. Any other bond to one counts as another species, and so as another step. Whether such a layer would form, or last at a process's temperature, isn't tested here.", "the_layer_alone_in_rev-vdW-DF2": {"copies_by_their_bonds": {"N to 1 Si": 5}}, "known_errors": ["Against 9 binding energies of H, O and small molecules on Ru, Rh and Ir, derived from measurements, the mean absolute error was 0.33 eV (29% of the mean size) in rev-vdW-DF2, 0.49 (43%) in r²SCAN+rVV10, 0.33 (29%) in optB88-vdW and 0.29 (25%) in RPBE. In rev-vdW-DF2, all of them were too strong. RPBE's error is mostly that of NH₃ and two alkanes, which it binds too weakly or not at all. In rev-vdW-DF2, 7 differences between them of over 0.2 eV (0.61 on average) were 25% off, and 100% had the right sign. So rev-vdW-DF2 missed our pass mark (0.2 eV and 25%, with differences under 50% off and 85% right in sign). Trends between faces are barely tested. No measured case had a halogen, a precursor or a large ligand, or was on Mo or a compound.", "That check is of clean faces. Among spectators only two values were checked, water's binding among O on Ru and CO's barrier to burning among O on Rh (with 0.44 of a layer, against the measured 0.5), and the mean absolute error was 0.18 eV (20% of the mean size) in rev-vdW-DF2, 0.33 (37%) in r²SCAN+rVV10, 0.18 (21%) in optB88-vdW and 0.27 (30%) in RPBE. These are too few for a pass.", "A lower arrangement may exist. A fragment that is no step's reactant has seldom had such a start.", "Of 161 random states and tops on covered faces, a search twice as long from another seed found one lower by over 0.1 eV for 29 (18%), by 1.12 eV at most, and only a higher one for 25. It found one for 1 of the 2 that had none.", "In 14 random cases with no spin in the narrower cells, VASP's r²SCAN+rVV10 gave the saddles' heights over their two ends within 0.008 eV of this program's on average (1.0% of their mean size), and 0.04 eV at worst."], "search": "The learned potential PET-MAD relaxed 68 starts, and then 32 changes to the lowest. Some were set aside, as it bonded to a spectator (5 starts); it broke up (4 starts); a spectator rose out of contact with the slab (1 start). Another learned potential relaxed the lowest again. DFT relaxed 4 of the proposed structures.", "reaction": "SiH4(g) + HI(g) → SiH2I* + 1.5 H2(g)", "its_energy_eV": {"covered": {"rev-vdW-DF2": -1.22, "r²SCAN+rVV10": -1.34, "optB88-vdW": -1.32, "RPBE": -0.1, "range": "1.24 eV, 125% of their mean size (0.12 eV without RPBE)", "signs": "agree"}, "clean": {"rev-vdW-DF2": -1.74, "r²SCAN+rVV10": -1.85, "optB88-vdW": -1.8, "RPBE": -1.16}}, "rise_from_the_clean_face_eV": {"rev-vdW-DF2": 0.53, "r²SCAN+rVV10": 0.51, "optB88-vdW": 0.48, "RPBE": 1.06, "range": "0.58 eV, 90% of their mean size (0.05 eV without RPBE)", "signs": "agree"}, "in_rev-vdW-DF2": {"bonded": "Si to 1 Si", "bonded_on_the_clean_face": "Si to 1 Si", "bonds_to_the_slab_Å": {"Si1–Si(s)": [2.36]}, "own_bonds_Å": {"Si1–H2": 1.5, "Si1–H3": 1.49, "Si1–I4": 2.53}, "bader_charge_e": -0.19, "bader_charges_e": {"Si1": 1.61, "H2": -0.64, "H3": -0.64, "I4": -0.53}, "work_function_eV": {"the_layer_alone": 3.69, "with_it": 4.18}, "wavenumbers_cm-1": "35 39 63 170 253 339 536 622 695 920 2138 2197", "to_the_nearest_spectators_Å": ["H3–H(l) 2.10", "Si1–H(l) 2.85", "Si1–H(l) 2.86"], "structure_Å": "Si1 0.00 0.00 2.06; H2 0.32 1.46 2.08; H3 -1.46 -0.16 2.26; I4 0.90 -0.84 4.26; Si(s) 0.70 -0.79 -0.06; H(l) -2.76 1.10 3.33; H(l) -1.24 -2.51 2.61; H(l) 2.79 0.63 1.86"}, "doubts": ["Some of these results are doubtful; see the notes after them."], "notes_on_the_results": {"doubts": ["In rev-vdW-DF2 1 of 5 starts of SiH2I* on the clean face didn't stay as they were. The lowest of those became SiH2* + I*, 0.48 eV below the given state, which may be short-lived."]}, "run_times": ["a search for a fragment's layers with the learned potential PET-MAD (165 atoms): 5,395 s on 16 vCPUs (AMD EPYC).", "anneals by molecular dynamics, and relaxations with a learned potential, and not DFT (129 atoms): 86 s on one shared H100.", "relaxations with a learned potential, and not DFT, 2 runs (129 to 133 atoms): 1 s each on one shared H100.", "rev-vdW-DF2 relaxation of a slab in our DFT code, 9 runs (129 to 133 atoms): 91 to 363 s each on 16 vCPUs (AMD EPYC, Intel Xeon).", "rev-vdW-DF2 single point on a slab in our DFT code, with a search for lower electronic states, 4 runs (129 to 133 atoms): 35 to 791 s each on 16 vCPUs (AMD EPYC, Intel Xeon).", "a search for a fragment's poses with the learned potential PET-MAD (88 atoms): 162 s on 16 vCPUs (Intel Xeon).", "a search for a fragment's poses among spectators with the learned potential PET-MAD (133 atoms): 739 s on 16 vCPUs (AMD EPYC).", "r²SCAN+rVV10 single point on a slab in our DFT code, with a search for lower electronic states, 2 runs (129 to 133 atoms): 116 to 169 s each on 16 vCPUs (AMD EPYC).", "optB88-vdW single point on a slab in our DFT code, with a search for lower electronic states, 2 runs (129 to 133 atoms): 59 to 113 s each on 16 vCPUs (AMD EPYC, Intel Xeon).", "RPBE single point on a slab in our DFT code, with a search for lower electronic states, 2 runs (129 to 133 atoms): 42 to 60 s each on 16 vCPUs (AMD EPYC).", "rev-vdW-DF2 force constants of an adsorbate by finite differences in our DFT code (133 atoms): 319 s on 16 vCPUs (AMD EPYC)."]}